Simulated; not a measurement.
{"formula": "Ca3Cr2Si3O12", "space_group": "Ia-3d", "property": "the elastic constants, and the bulk, shear and Young's moduli", "method": {"name": "small strains, starting from the crystal as relaxed in revPBE", "program": "our DFT code", "run_in": "revPBE", "as_run": ["Our DFT code strained the relaxed crystal, in revPBE."], "in_general": "The cell is strained slightly along each independent direction, its atoms are relaxed, and the elastic constants are read from the stresses, in the ground state's own method and magnetic order. The moduli are Hill's means for a dense polycrystal at 0 K. They say how a perfect crystal gives at first, and nothing of when it yields or breaks. Our DFT code, VASP or ABINIT gives the forces and stresses, and our own scripts fit the constants to them. Outside our DFT code they also relax the atoms, and they correct VASP's stress for its cutoff."}, "notes": ["Our DFT code strained the relaxed crystal, in revPBE."], "structure": {"cell": {"a": 12.206}, "sites": [["Ca", "24c", 0.125, 0, 0.25], ["Cr", "16a", 0, 0, 0], ["Si", "24d", 0.375, 0, 0.25], ["O", "96h", 0.0389, 0.0465, 0.6546]], "relaxed_in": "revPBE", "starting_structure": "a measured one from the Crystallography Open Database"}, "values": {"bulk_modulus_in_GPa": 133, "shear_modulus_in_GPa": 81, "Young's_modulus_in_GPa": 203}, "notes_on_the_results": {"notes": ["Elastic constants in GPa (atoms relaxed under strains of about 1%): C₁₁ = 258, C₁₂ = 71.1, C₄₄ = 74.3.", "A polycrystal, by Hill's mean: bulk modulus 133 GPa, shear modulus 81.5 GPa, Young's modulus 203 GPa, Poisson's ratio 0.25."]}, "run_times": {"this_calculation": ["Our DFT code, revPBE relaxation in a fixed cell for the elastic constants, 3 runs (80 atoms, 3×3×3 k-mesh, spin-polarised): from 33 s (2 steps) to 1.8 min (5 steps) on 16 vCPUs (AMD EPYC), summing to 3.6 min."]}}